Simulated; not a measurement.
{"title": "On Ni(111) with an adatom, one Ni atom takes 2 Cl and then 2 CO", "sort": "ligands on a metal's adatom", "process": "A model of a step in thermal atomic layer etching. Materials and reagents are varied systematically, so this pair needn't be a known or workable etch.", "surface": "Ni(111) with an adatom. The reacting atom is the added Ni. It starts with 3 Ni as neighbours.", "notation": "Each energy is that of its equation's right side less the left, so it's negative where energy is released. What isn't in square brackets is a gas.", "series": [{"series": "On metals with an adatom, a metal atom takes 2 Cl and then 2 CO", "what_changes": "the surface", "here": "Ni(111) with an adatom"}, {"series": "On a face-centred cubic metal's (111) face with an adatom, a metal atom takes 2 Cl and then 2 CO", "what_changes": "the metal", "here": "Ni"}, {"series": "On Ni(111) with an adatom, one Ni atom takes 2 Cl and then 2 of a neutral base", "what_changes": "the ligand", "here": "CO"}, {"series": "On Ni(111) with an adatom, one Ni atom takes 2 Cl and then one CO after another", "what_changes": "their number", "here": 2}], "method": {"slab": "The slab was cut from the crystal at r²SCAN+rVV10's lattice, with 3 atomic layers, of which the lowest is held at the bulk's places. One further atom sits where the crystal would go on. For this record DFT relaxed all but the 25 held atoms of the slab's 76 (Ni₇₆), in a periodic cell of 12.25 by 12.25 Å at 60° (1.30 nm²) that is 25 Å high.", "dft": "Plane-wave PAW DFT in our DFT code, with a cutoff of 570 eV (around which the plane waves fade out), a 3×3 mesh of k-points centred on Γ, Gaussian smearing of 0.1 eV and a dipole correction. Each gas is one molecule in a box, at the same cutoff. Structures were converged on r²SCAN+rVV10's own forces, to 0.03 eV/Å unless a doubt says otherwise, by our optimiser, in which a learned potential only chooses the next point. Each energy is then a single point with a search for lower electronic states, magnetic ones included. That search keeps the metal's magnetic order.", "search": "Each changed surface was searched with the potential PET-MAD-S 1.6, learned from r²SCAN without spin, with D3(BJ) added, in 144 relaxations from random starts, short hot dynamics and ligands placed anew. The lowest forms were then annealed and ranked again by a second learned potential, for further starts. Only forms in which every ligand is whole and bonded to the reacting atom, and no other metal atom has moved by over 1.6 Å, were counted. Each ligand also had to be no more than 0.3 Å further from the adatom than from the terrace. Molecules' shapes and spins were searched with the learned potential OrbMol-v2. DFT relaxed the lowest one or few of each, and its own lowest is given. A lower form may exist.", "crystal": "The bulk crystal is Ni in the space group Fm-3m, relaxed in r²SCAN+rVV10, with a 23×23×23 mesh of k-points."}, "known_errors": ["This sort of step hasn't been checked against measurements on surfaces.", "A search with twice the effort and another seed led DFT to a form of one of the changed surfaces over 0.1 eV lower in 11 of 46 repeated cases (by up to 1.33 eV). Those repeats were made without any deeper search. On halides, slabs with 1.5 to 2.1 times the atoms changed 12 cases' energies by 0.076 eV on average (2.1% of their mean size), and by at most 0.22. VASP, on the same structures and where it found the same total moments, changed 26 cases' energies by 0.035 eV on average (1.3% of their mean size), and by at most 0.18. A finer k-mesh changed 24 cases' energies by 0.007 eV on average (0.2% of their mean size), and by at most 0.08.", "Molecules and crystals passed our check of the changes between like cases, against measured or tabulated enthalpies, which include the vibrations that these energies lack. r²SCAN+rVV10's mean errors, with their shares of the enthalpies' mean size, were 0.17 eV (5%) for 19 sublimations of halides, 0.10 eV (9%) for 13 gaseous dimers and adducts, 0.31 eV (33%) for 9 gas reactions that each exchange two to four F for Cl (half of it from InF₃ alone) and 0.33 eV (35%) for 4 reactions that form gaseous acetylacetonates. In the first two groups its values mostly lie above the enthalpies. On r²SCAN+rVV10's structures the four shares were 4, 8, 50 and 52% in HSE06-D3(BJ); 11, 10, 39 and 46% in rev-vdW-DF2; 43, 42, 41 and 53% in RPBE; 4, 5, 35 and 24% in ωB97M-V.", "No carbonyl was checked against measurements, and these methods may all bind CO far too strongly. The hybrids bind two CO to gaseous CoCl₂, NiCl₂ and CuCl 24 to 59% more weakly than r²SCAN+rVV10 does.", "Energies are electronic ones, extrapolated to no smearing, with no zero-point, thermal or entropy terms and no spin–orbit coupling. They hold for this slab and coverage, and the slab's size wasn't varied for this case.", "These are differences between minima. No barrier was calculated, nor any decomposition of the ligands, and each gas is the one written molecule, though some would condense or form larger ones."], "values": [{"quantity": "energy of the whole removal from this site", "definition": "[the starting surface] + 2 HCl + 2 CO → [the surface without its Ni atom] + NiCl₂(CO)₂ + H₂", "eV": {"r²SCAN+rVV10": -2.25, "rev-vdW-DF2": -2.01, "RPBE": -1.73}}, {"quantity": "energy of the whole removal from the bulk crystal", "definition": "[one Ni atom's share of the bulk crystal] + 2 HCl + 2 CO → NiCl₂(CO)₂ + H₂", "eV": {"r²SCAN+rVV10": -0.95, "rev-vdW-DF2": -0.87, "RPBE": -0.73}}], "notes": ["In 144 relaxations, from the site as it was prepared, the potential found no minimum for the Ni atom with 2 Cl and 2 CO on it, or for a state on the way to it. Most often a ligand was no longer bonded to the reacting atom. So the values that need it aren't given.", "In the search for the surface with 2 Cl and 1 CO on its Ni atom, the learned potential met a form 0.30 eV below its own lowest, in which a ligand was no longer bonded to the reacting atom, and which DFT didn't calculate. That form was passed over, so the state may be metastable."], "states": {"about": "All of these are r²SCAN+rVV10's, unless a key names another method. An atom's number is its place in the cell, and a bonded neighbour is any atom within about 1.3 times the sum of the covalent radii. Atoms' moments are Hirshfeld's. Where a molecule has no bound empty level, its LUMO is a state of its box. A d band's centre is taken from 10 eV below the Fermi level to 5 eV above. The dipole is the whole cell's, and is positive where its positive end is on top. Numbers differ from state to state. Positions are those of the reacting atom, its ligands and their bonded neighbours, or of the atoms around a vacancy, with the vacuum along +z.", "each": [{"state": "the starting surface", "formula": "Ni₇₆", "bonded_neighbours_Å": {"Ni76": "Ni68 2.29, Ni63 2.29, Ni64 2.29"}, "bonds_that_tie_it_to_the_surface_Å": {"Ni76": [2.29, 2.29, 2.29]}, "bader_charges_e": {"Ni76": 0.11}, "moments_muB": {"cell": 57.76, "Ni76": 0.97}, "work_function_eV": 4.6, "d_band_centres_from_the_fermi_level_eV": {"Ni76": -1.44}, "cell's_moment_by_method_muB": {"r²SCAN+rVV10": 57.8, "rev-vdW-DF2": 52.6, "RPBE": 52.8}, "dipole_e_Å": 0.22, "positions_Å": "Ni63 7.34 4.24 9.96; Ni64 9.81 4.24 9.96; Ni68 8.58 6.38 9.96; Ni76 8.57 4.95 11.76"}, {"state": "the surface with 2 Cl and 1 CO on its Ni atom", "formula": "Ni₇₆COCl₂", "other_starts_relaxed_by_dft_lie_higher_by_eV": [0.0, 0.01], "bonded_neighbours_Å": {"Ni76": "C79 1.85, Cl77 2.24, Cl78 2.36, Ni64 2.26, Ni65 2.46, Ni69 2.49"}, "bonds_that_tie_it_to_the_surface_Å": {"Ni76": [2.26, 2.46, 2.49]}, "ligands'_bonds_to_metal_atoms_Å": ["Cl: Cl77–Ni60 2.29, Cl77–Ni76 2.24", "Cl: Cl78–Ni63 2.46, Cl78–Ni68 2.32, Cl78–Ni76 2.36", "CO: C79–Ni65 2.01, C79–Ni69 1.94, C79–Ni70 2.11, C79–Ni76 1.85"], "rise_from_its_starting_place_Å": 0.07, "bader_charges_e": {"Ni76": 0.55, "Cl77": -0.54, "Cl78": -0.54, "C79": 0.49, "sum over the ligands": -1.72}, "moments_muB": {"cell": 57.05, "Ni76": 0.54, "Cl77": 0.06, "Cl78": 0.06, "C79": -0.06}, "work_function_eV": 5.08, "d_band_centres_from_the_fermi_level_eV": {"Ni76": -1.87}, "dipole_e_Å": -0.12}, {"state": "CO", "formula": "CO", "bader_charges_e": {"C1": 1.21}}, {"state": "the surface without its Ni atom", "formula": "Ni₇₅", "moments_muB": {"cell": 57.36}, "work_function_eV": 4.89, "dipole_e_Å": 0.0}, {"state": "NiCl₂(CO)₂", "formula": "NiC₂O₂Cl₂", "other_starts_relaxed_by_dft_lie_higher_by_eV": [0.36], "bonded_neighbours_Å": {"Ni1": "C4 1.79, C6 1.79, Cl3 2.14, Cl2 2.14"}, "bader_charges_e": {"Ni1": 0.85, "Cl2": -0.47, "Cl3": -0.47, "C4": 1.17, "C6": 1.17}, "homo_lumo_gap_eV": {"r²SCAN+rVV10": 2.29}, "positions_Å": "Ni1 7.99 8.50 9.00; Cl2 8.21 10.52 8.33; Cl3 7.78 6.49 9.67; C4 7.63 9.09 10.65; O5 7.40 9.46 11.69; C6 8.36 7.91 7.35; O7 8.58 7.54 6.31"}, {"state": "HCl", "formula": "HCl", "bonded_neighbours_Å": {"H1": "Cl2 1.28"}, "bader_charges_e": {"H1": 0.29, "Cl2": -0.29}}, {"state": "H₂", "formula": "H₂", "bonded_neighbours_Å": {"H1": "H2 0.74"}, "bader_charges_e": {"H1": 0.0, "H2": 0.0}}]}, "run_times": ["r²SCAN+rVV10 relaxation in our DFT code, with the learned potential PET-MAD choosing the steps, 5 runs (75 to 80 atoms): 393 to 1,235 s each on 32 vCPUs (AMD EPYC).", "r²SCAN+rVV10 single point in our DFT code, with a search for lower electronic states, 5 runs (75 to 80 atoms): 410 to 1,148 s each on 32 vCPUs (AMD EPYC, Intel Xeon).", "rev-vdW-DF2 single point in our DFT code, with a search for lower electronic states, 3 runs (75 to 80 atoms): 137 to 264 s each on 32 vCPUs (AMD EPYC, Intel Xeon).", "RPBE single point in our DFT code, with a search for lower electronic states, 3 runs (75 to 80 atoms): 139 to 238 s each on 32 vCPUs (AMD EPYC).", "search for low forms with the learned potential PET-MAD and D3(BJ), 5 runs (75 to 80 atoms): 698 to 1,270 s each on 16 vCPUs (AMD EPYC, Intel Xeon).", "anneals by molecular dynamics, and relaxations with a learned potential, and not DFT, 2 runs (75 to 80 atoms): 81 to 129 s each on one shared H100.", "search for a molecule's low forms with the learned potential OrbMol-v2, 4 runs (2 to 7 atoms): 7 to 62 s each on 8 vCPUs (AMD EPYC).", "r²SCAN+rVV10 relaxation of a molecule in our DFT code, with the learned potential OrbMol-v2 choosing the steps, 5 runs (2 to 7 atoms): 10 to 130 s each on 16 vCPUs (AMD EPYC).", "r²SCAN+rVV10 single point of a molecule in our DFT code, with a search for lower electronic states, 4 runs (2 to 7 atoms): 36 to 80 s each on 8 vCPUs (AMD EPYC).", "rev-vdW-DF2 single point of a molecule in our DFT code, with a search for lower electronic states, 4 runs (2 to 7 atoms): 16 to 32 s each on 8 vCPUs (AMD EPYC).", "RPBE single point of a molecule in our DFT code, with a search for lower electronic states, 4 runs (2 to 7 atoms): 8 to 16 s each on 8 vCPUs (AMD EPYC).", "r²SCAN+rVV10 single point of a molecule in our DFT code, with a search for lower electronic states (7 atoms): 67 s on 16 vCPUs (AMD EPYC).", "r²SCAN+rVV10 single point of the bulk crystal in our DFT code, with a search for lower electronic states (1 atoms): 4 s on 16 vCPUs (AMD EPYC).", "rev-vdW-DF2 single point of the bulk crystal in our DFT code, with a search for lower electronic states (1 atoms): 5 s on 16 vCPUs (AMD EPYC).", "RPBE single point of the bulk crystal in our DFT code, with a search for lower electronic states (1 atoms): 5 s on 16 vCPUs (AMD EPYC)."]}